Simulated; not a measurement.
{"formula": "Cs2RbWF6", "space_group": "Fm-3m", "property": "magnetic ground state among collinear orders", "method": {"name": "r²SCAN+U (U = 3 eV on W)", "program": "dft", "known_error": "On oxides and halides with a U in our tests, it told rightly whether a magnet has a net moment or is an antiferromagnet in 158 of 184, missed measured ordered moments by 0.3 μB on average, and gave an order to 10 of 11 that really have none. Its competing phases and elements may have used any of our builds. Put on one zero, their energies agreed within 0.13 meV per atom in nine of ten, but about one magnetic run in fifty ended in another state."}, "notes": ["The moments are spins alone, and a site's is that within a sphere whose radius is about 0.4 of its atom's shortest bond. That holds only a third to three quarters of a 4d or 5d ion's spin.", "The values with spin–orbit coupling rest on a further run, with no atom moved and the spins started along c. All the others leave it out.", "The gap in r²SCAN+U may be too narrow, but a U on Mo or W can also open a gap in a crystal that is really a metal.", "The magnetic orders were compared without spin–orbit coupling, which is strong on W, and can change which is lowest."], "caution": "Some of these results are doubtful; see the notes after them.", "structure": {"cell": {"a": 9.437}, "sites": [["Cs", "8c", 0.25, 0.25, 0.25], ["Rb", "4a", 0, 0, 0], ["W", "4b", 0.5, 0.5, 0.5], ["F", "24e", 0.2801, 0, 0]], "relaxed_in": "r²SCAN+U (U = 3 eV on W)", "starting_structure": "a calculated one from the Alexandria database"}, "values": {"magnetic_order": "ferromagnetic", "kind_of_order_is_decided_in_this_method": false, "net_moment_μB_per_formula_unit": 3.0, "magnetisation_T": 0.17, "site_moments_μB": {"W": 1.5, "F": 0.04}, "with_spin_orbit": {"sizes_of_spin_moments_μB": {"W": 1.48}, "net_spin_moment_μB_per_formula_unit": 2.96}, "without_it_on_the_same_k_points": {"sizes_of_spin_moments_μB": {"W": 1.5}, "net_spin_moment_μB_per_formula_unit": 3.0}, "list_of_orders": [{"order": "spins opposed in 2/3 of the W–W pairs at 6.67 Å", "energy_meV_per_magnetic_atom": -0.2}, {"order": "spins opposed in half of the W–W pairs at 6.67 Å", "energy_meV_per_magnetic_atom": -0.2}, {"order": "parallel spins", "energy_meV_per_magnetic_atom": 0}, {"order": "no moments", "energy_meV_per_magnetic_atom": 3895}]}, "ground_state": {"method": "r²SCAN+U", "program": "dft", "energy_above_hull_meV_per_atom": 0}, "notes_on_the_results": {"notes": ["By their coarse meshes of k-points, the list's energies can be several meV off.", "The lowest orders that were compared lie within 1 meV per magnetic atom of each other, so in this method the crystal would order only below about 10 K, if at all, unless other pairs of spins couple more strongly.", "The lowest calculated mixture of competing phases rests on the fitted energy of W, with which that metal's compounds are usually off by 0.1 eV for each of its atoms, and seldom by over 0.3. Alloys and other metal-rich compounds of W are left out in r²SCAN+U, and one of them might lower the mixture.", "The magnetic order is undecided, since the lowest states are too close to rank with confidence. One of them has opposed spins and no net moment, and the values are for another.", "No state is clearly lower than this one, of those found from four collinear starts. The list's distances and energies, per W, are from rougher runs with fewer k-points, on the structure relaxed from parallel spins. With the full k-points, and relaxed only where that promised a gain, the best other state lies 0.2 meV per W lower. That is so slight that parallel spins are shown by convention. The gap depends on the order: in r²SCAN+U and on the same k-points, another state, with opposed spins and no net moment, has a gap that is 0.12 eV wider. In the list, the state at +3895 is a metal."]}}